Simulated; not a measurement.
{"formula": "Sr2NiTaO6", "space_group": "I4/m", "property": "altermagnetism and spin splitting", "method": {"name": "r²SCAN+U (U = 2.4 eV on Ni)", "program": "dft", "known_error": "Its classing of a given order agreed with a second analysis for all 137 antiferromagnets in our tests, so it is as sure as the calculated order and structure."}, "notes": ["These values belong to the calculated collinear order, which may well not be the real one, and another order would have others.", "The values leave out spin–orbit coupling.", "The remaining notes are on the crystal's structure and ground state.", "r²SCAN+U can choose the wrong magnetic order, or give one to a crystal that really has none."], "caution": "The crystal's structure or ground state is in some doubt; see the notes after the results.", "structure": {"cell": {"a": 5.429, "c": 8.184}, "sites": [["Sr", "4d", 0, 0.5, 0.25], ["Ni", "2a", 0, 0, 0], ["Ta", "2b", 0, 0, 0.5], ["O", "4e", 0, 0, 0.2591], ["O", "8h", 0.2117, 0.278, 0]], "relaxed_in": "r²SCAN+U (U = 2.4 eV on Ni)", "starting_structure": "a calculated one, made by putting other elements into a structure from the Materials Project or the Crystallography Open Database and relaxing it with the learned potential PET-OMat"}, "values": {"is_altermagnet": false, "largest_spin_moment_within_a_sphere_μB": 1.03}, "ground_state": {"method": "r²SCAN+U", "program": "dft", "energy_above_hull_meV_per_atom": 31, "magnetic_order": "antiferromagnetic", "kind_of_order_is_decided_in_this_method": false}, "notes_on_the_results": {"notes": ["In the calculated order, spins are parallel out to 5.43 Å, and opposed in half of the Ni–Ni pairs at 5.61 Å and in none at 7.68 Å. The real crystal's pattern can be another.", "It isn't an altermagnet, since a translation takes one spin's atoms to the other's, which makes the two spins' bands the same at every k-point. None of the orders that were searched is one.", "The remaining notes are on the crystal's structure and ground state.", "The magnetic order is undecided, since the lowest states are too close to rank with confidence.", "The Ni ions lie on a symmetry axis and, by a rough count from the net moment, may have their d level partly filled, and no run started from a Jahn–Teller distortion that alternates from ion to ion. So r²SCAN+U could have missed a gap that needs such a distortion, or an order of the orbitals or charges.", "The crystal comes out as a metal with its U, which suits insulators: a U favours moments, and an order of charges or orbitals that would open a gap can be missed."]}}